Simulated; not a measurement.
{"formula": "Sc2Cr4Ge5", "space_group": "Ibam", "property": "electric field gradients and quadrupole couplings", "method": {"name": "r²SCAN", "program": "dft", "known_error": "In our tests on 74 crystals, none a known magnet or with a U, 83 quadrupole couplings lay typically 10% from the measured ones, but small ones can be far off, and in four salts with nearly degenerate d orbitals Fe's Mössbauer splittings were mostly 1.6 to 3 times too large."}, "notes": ["The gradients are for atoms at rest. Vzz is the tensor's principal value of largest size. A coupling is the size of eQVzz/h, for the isotope's tabulated quadrupole moment Q (Stone, IAEA, INDC(NDS)-0833, 2021). A site's number counts its element's sites in the structure's order.", "The gradients are those of the magnetic state, whose order, uneven filling of the orbitals or slight distortion can give a site a gradient or an asymmetry that the structure's symmetry forbids. Where it makes a site's atoms differ, the largest is given. An NQR line leaves out the hyperfine field of that order, which would split it.", "The remaining notes are on the crystal's structure and ground state.", "r²SCAN puts the magnetic metals Cr, Fe and Co too low in energy beside many of their compounds, so one that has been made can seem unstable, most of all where that element is among its competing phases.", "r²SCAN can give a metal moments that are too large, or that the real one lacks, and can choose the wrong order.", "r²SCAN's large moments on Cr made several metals' volumes over 5% too large in our tests."], "caution": "Some of these results are doubtful; see the notes after them.", "structure": {"cell": {"a": 7.904, "b": 16.757, "c": 5.27}, "sites": [["Sc", "8j", 0.1202, 0.1418, 0], ["Cr", "8g", 0, 0.3055, 0.25], ["Cr", "8j", 0.2477, 0.4387, 0], ["Ge", "4a", 0, 0, 0.25], ["Ge", "8j", 0.081, 0.5663, 0], ["Ge", "8j", 0.1991, 0.7923, 0]], "relaxed_in": "r²SCAN", "starting_structure": "a guess, made by putting other elements into another crystal's structure, and relaxing or resizing it with learned potentials"}, "values": {"sites": {"Sc": {"Vzz_1e21_V_per_m2": 1.22, "asymmetry": 0.2, "Vzz_axis": "towards a neighbouring Ge", "isotope": "45Sc", "quadrupole_coupling_size_MHz": 6.51, "highest_NQR_line_MHz": 1.39}, "Cr1": {"Vzz_1e21_V_per_m2": 1.63, "asymmetry": 0.31, "isotope": "53Cr", "quadrupole_coupling_size_MHz": 5.92, "highest_NQR_line_MHz": 3.01}, "Cr2": {"Vzz_1e21_V_per_m2": 2.69, "asymmetry": 0.87, "isotope": "53Cr", "quadrupole_coupling_size_MHz": 9.77, "highest_NQR_line_MHz": 5.47}, "Ge1": {"Vzz_1e21_V_per_m2": 11.0, "asymmetry": 0.37, "isotope": "73Ge", "quadrupole_coupling_size_MHz": 52.1, "highest_NQR_line_MHz": 8.58}, "Ge2": {"Vzz_1e21_V_per_m2": -10.0, "asymmetry": 0.96, "isotope": "73Ge", "quadrupole_coupling_size_MHz": 47.5, "highest_NQR_line_MHz": 7.29}, "Ge3": {"Vzz_1e21_V_per_m2": 7.58, "asymmetry": 0.55, "isotope": "73Ge", "quadrupole_coupling_size_MHz": 35.9, "highest_NQR_line_MHz": 5.84}}}, "ground_state": {"method": "r²SCAN", "program": "dft", "energy_above_hull_meV_per_atom": 8, "magnetic_order": "antiferromagnetic"}, "notes_on_the_results": {"notes": ["At Cr1, Cr2, Ge1, Ge2 and Ge3, a coarser mesh of k-points may change the gradient by up to a quarter, or by 0.04 × 10²¹ V/m² where it is small.", "Where the asymmetry is near 1, Vzz's sign and axis say little.", "The remaining notes are on the crystal's structure and ground state.", "In its magnetic order, a distortion strains the crystal by up to 0.8% and shifts atoms by up to 0.05 Å, which is averaged out in the structure that is given."]}, "run_times": {"this_property": ["r²SCAN single point with electric field gradients, 2 runs (44 atoms, spin-polarised): 3.4 min (80 k-points) and 11 min (160 k-points) on 16 vCPUs."]}}